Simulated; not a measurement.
{"subject": "Diffusion of one Ru adatom on Au(111) under 1.5% of biaxial compression", "series": ["Adatoms on Au(111) under 1.5% of biaxial compression, in which the adatom changes", "Ru adatoms on Au(111), under strain, in which the biaxial strain changes"], "substrate": "The cell has Au₆₄ and one adatom, in 11.42 × 11.42 Å at 60°, and is 22.6 Å high. It was cut from the fcc crystal (a = 4.101 Å in r²SCAN+rVV10), with close-packed rows along x, and its lowest 32 atoms are held. The clean slab was relaxed in each semilocal method, also from one random shake, which found nothing lower by over 0.02 eV. No other reconstruction was tried, whatever the real face does.", "method": {"r²SCAN+rVV10": "Plane-wave PAW in the DFT code, with a cutoff of 450 eV (the middle of a smooth one), 3 × 3 k-points centred on Γ, Gaussian smearing of 0.15 eV extrapolated to zero, and a dipole correction. Spin is collinear, with a free moment. Each site and saddle is converged to 0.03 eV/Å on DFT's own forces, and each saddle's DFT curvature along its path is negative or nearly zero, unless a doubt says otherwise. Forces had an SCF tolerance of 1e-6 eV an atom, which is looser than the default. Each energy had the default, and the program's search for lower electronic states.", "PBEsol": "Converged in the same way at its own lattice constant (-0.4%), with a cutoff of 420 eV. Its points began at r²SCAN+rVV10's, and it had no search of its own for other sites or paths.", "RPBE": "Converged in the same way at its own lattice constant (+2.4%), with a cutoff of 420 eV. Its points began at r²SCAN+rVV10's, and it had no search of its own for other sites or paths.", "search": "The learned potential PET-MAD-S v1.6.0 and then PET-OMat-S v1.0.0, corrected to this case's 18 r²SCAN+rVV10 points, proposed the structures. From 6 unlike places it found 3 sites and traced 3 paths between sites, and 6 exchanges with one surface atom, of which DFT followed the lowest if it came within about 0.6 eV of the hops. Every energy here is DFT's, but which sites a saddle joins, and the stability of each point in other directions, rest on that corrected potential. An exchange that DFT didn't follow can still end far below the adatom's lowest site.", "left_out": "The energies have no zero-point or thermal part, and no spin–orbit coupling. The cell is neutral, and the surface has no defects but those named."}, "known_errors": ["No measurement on a strained, capped, alloyed or partly covered metal was compared. Against 87 measured barriers on flat faces, mostly of metals, r²SCAN+rVV10's median error is 26% (0.08 eV), more often too high than too low, which misses our mark of 20%. Between cases that share an adatom or a substrate and differ by over 0.1 eV, it has the right order in 169 of 186 pairs, with a mean error of 47% of the mean difference. The measurements have errors too, and those of different laboratories sometimes differ severalfold. On the 67 that all three have, the median errors are 25% in r²SCAN+rVV10, 26% in PBEsol and 19% in RPBE.", "Against 26 measured adsorption energies of metal atoms, nearly all on metals, r²SCAN+rVV10's median error is 26% (0.53 eV; always guessing the measured median gives 15%), and it binds too strongly in 21. That misses our mark of 10%.", "A harder search from other starts, begun on another potential, was made for 24 random cases of this sort. It changed none of 31 barriers by over 0.03 eV, and 2 more had a value in only one of the searches. Rearranged structures are only met by chance, and it met one over 0.1 eV below the usual search's lowest in 1 of those cases. In one its lowest site was 1.6 eV (20%) higher.", "In 15 random cases on flat metals, two more layers with a finer k-mesh and more vacuum changed barriers by a mean of 0.01 eV (2% of their mean size) and at most 0.03 eV, and adsorption energies by a mean of 0.04 eV (1% or less of their mean size) and at most 0.14 eV. In 1 case the larger cell gave no barrier. In one more the two cells' lowest sites were unlike structures, 2.8 eV apart.", "In 11 random cases on flat metals, a wider cell changed barriers by a mean of 0.01 eV (3% of their mean size) and at most 0.07 eV, and adsorption energies by a mean of 0.04 eV (1% of their mean size) and at most 0.11 eV. In one more the two cells' lowest sites were unlike structures, 1.1 eV apart."], "meanings": "An adsorption energy is from the clean slab and the free atom, and is negative where the atom binds. A barrier for hopping is the highest saddle on the lowest route that was found from the adatom's lowest site to a copy of it, less that site's energy. A structure counts as rearranged, and not as a site, if an atom of the slab has left its place, or if the adatom lies over 2 Å below where it would touch the slab from above (by covalent radii).", "energies_eV": {"barrier for hopping, in the easiest direction": {"r²SCAN+rVV10": 0.053, "PBEsol": 0.085, "RPBE": 0.057}, "adsorption energy": {"r²SCAN+rVV10": -3.134, "PBEsol": -3.633, "RPBE": -2.476}}, "agreement_between_methods": ["The barrier for hopping spans 0.032 eV among these 3 methods, or 49% of their mean size.", "The adsorption energy spans 1.157 eV among these 3 methods, or 38% of their mean size.", "They agree on the sign of each energy that more than one of them gives."], "rates_per_second": {"about": "At 25, 100, 250 and 400 °C, for crossing one copy of that saddle from the site that its barrier counts from, by transition-state theory with no tunnelling or recrossing. Every method takes r²SCAN+rVV10's prefactors, which treat the adatom alone, on a held slab, as a quantum harmonic oscillator. The prefactors haven't been checked against measurements, and an error of 0.1 eV in a barrier changes a rate 49-fold at 25 °C and 5.6-fold at 400 °C.", "hopping, in the easiest direction": {"prefactor": "2.3e12, 2.3e12, 2.3e12, 2.3e12 (from vibrations of 2.7, 2.7 and 4.6 THz at the site, and 3.3 and 4.6 THz across the saddle)", "note": "The barrier is under 3 kT from 25 °C in r²SCAN+rVV10 and RPBE, and from 100 °C in PBEsol. The motion is then no longer by separate hops, and the rate is only a scale.", "r²SCAN+rVV10": "2.9e11, 4.4e11, 7.0e11, 9.1e11", "PBEsol": "8.4e10, 1.6e11, 3.5e11, 5.3e11", "RPBE": "2.5e11, 3.9e11, 6.4e11, 8.5e11", "fastest_over_slowest": "3.5, 2.7, 2, 1.7"}}, "routes_in_r²SCAN+rVV10": {"barrier for hopping, in the easiest direction": "Routes of this height span the whole plane. On the corrected potential one of them has 4 moves, of 0.7, 0.9, 0.9 and 0.7 Å, and advances by (-1.4, 2.5) Å."}, "sites_and_saddles_in_r²SCAN+rVV10": {"lowest site": {"place": "an fcc hollow (above no atom of the second layer)", "nearest_neighbours_A": "1 Au at 2.61, 2 Au at 2.62", "height_over_the_clean_slab's_outermost_atom_A": 1.89, "most_displaced_atom_of_the_slab": "Au, by 0.13 Å", "adatom's_Bader_charge_e": 0.45, "adatom's_Hirshfeld_moment_muB": 2.83, "cell's_moment_muB": 2.6, "change_in_the_work_function_eV": -0.62, "atoms_around_the_adatom_A": "Ru 0.00 0.00 0.00; Au -1.53 -0.89 -1.93; Au 0.00 1.77 -1.93; Au 1.54 -0.89 -1.92; Au -2.86 1.65 -1.87; Au 0.00 -3.31 -1.87; Au 2.87 1.65 -1.87"}, "saddle of the hop": {"energy_over_the_lowest_site_eV": 0.053, "place": "0.4 Å from an hcp hollow (above an atom of the second layer)", "nearest_neighbours_A": "2 Au at 2.59, 1 Au at 2.72", "height_over_the_clean_slab's_outermost_atom_A": 1.91, "most_displaced_atom_of_the_slab": "Au, by 0.18 Å", "adatom's_Bader_charge_e": 0.45, "adatom's_Hirshfeld_moment_muB": 2.83, "cell's_moment_muB": 2.54, "change_in_the_work_function_eV": -0.61, "adatom's_rough_share_of_the_motion_along_the_path": 0.59, "atoms_around_the_adatom_A": "Ru 0.00 0.00 0.00; Au -1.20 1.13 -2.00; Au 0.38 -1.60 -2.00; Au 1.76 1.02 -1.80; Au -2.48 -1.43 -1.78; Au 0.33 3.52 -1.88; Au 3.22 -1.48 -1.88"}, "other site 1": {"energy_over_the_lowest_site_eV": 0.006, "place": "a bridge", "nearest_neighbours_A": "2 Au at 2.57, 1 Au at 2.83, 1 Au at 2.96", "height_over_the_clean_slab's_outermost_atom_A": 1.86, "most_displaced_atom_of_the_slab": "Au, by 0.26 Å", "adatom's_Bader_charge_e": 0.45, "adatom's_Hirshfeld_moment_muB": 2.76, "cell's_moment_muB": 2.42, "change_in_the_work_function_eV": -0.57, "atoms_around_the_adatom_A": "Ru 0.00 0.00 0.00; Au 0.92 -1.34 -2.00; Au -0.70 1.46 -2.00; Au -1.99 -1.15 -1.65; Au 2.15 1.24 -1.61; Au -3.53 1.29 -1.86; Au -0.65 -3.70 -1.86"}}, "clean_surface": {"work_function_eV": {"r²SCAN+rVV10": 5.19, "PBEsol": 5.24, "RPBE": 4.95}, "top_layer's_d_band_centre_from_the_Fermi_level_eV": {"r²SCAN+rVV10": {"Au": -3.74}}}, "free_atom": {"moment_muB": {"r²SCAN+rVV10": 4.0, "PBEsol": 4.0, "RPBE": 4.0}}, "run_times": ["r²SCAN+rVV10 relaxation of a bulk metal in the DFT code (1 atoms): 8 s on 8 vCPUs (AMD EPYC).", "r²SCAN+rVV10 relaxation of a clean slab (64 atoms): 371 s on 16 vCPUs (AMD EPYC).", "search for sites and paths on the learned potential PET-MAD-S v1.6.0 (65 atoms): 267 s on 8 vCPUs (AMD EPYC).", "r²SCAN+rVV10 single points that steer the search in the DFT code, 6 runs (65 atoms): 15 to 23 s each on one H100.", "search for sites and paths on the learned potential PET-OMat-S v1.0.0, corrected to the DFT points so far, 4 runs (65 atoms): 180 to 280 s each on 8 vCPUs (AMD EPYC, Intel Xeon).", "r²SCAN+rVV10 points that settle a minimum, and its search for lower states, in the DFT code, 2 runs (65 atoms): 29 to 32 s each on one H100.", "r²SCAN+rVV10 points that settle a saddle, and its search for lower states, in the DFT code, 2 runs (65 atoms): 38 to 45 s each on one H100.", "r²SCAN+rVV10 single point of a clean slab, with the search for lower states, in the DFT code (64 atoms): 568 s on 16 vCPUs (Intel Xeon 6975P-C).", "r²SCAN+rVV10 states of a free atom in the DFT code (1 atoms): 40 s on 8 vCPUs (AMD EPYC).", "r²SCAN+rVV10 single points for the adatom's vibrations in the DFT code, 2 runs (65 atoms): 38 to 42 s each on one H100.", "PBEsol relaxation of a bulk metal in the DFT code (1 atoms): 7 s on 8 vCPUs (AMD EPYC).", "PBEsol relaxation of a clean slab, 2 runs (64 atoms): 19 to 300 s each on 16 vCPUs (AMD EPYC).", "PBEsol single point of a clean slab, with the search for lower states, in the DFT code (64 atoms): 300 s on 16 vCPUs (AMD EPYC).", "PBEsol states of a free atom in the DFT code (1 atoms): 14 s on 8 vCPUs (AMD EPYC).", "PBEsol points that settle a minimum, and its search for lower states, in the DFT code, 2 runs (65 atoms): 27 to 48 s each on one H100.", "PBEsol points that settle a saddle, and its search for lower states, in the DFT code, 2 runs (65 atoms): 41 to 59 s each on one H100.", "RPBE relaxation of a bulk metal in the DFT code (1 atoms): 7 s on 8 vCPUs (AMD EPYC).", "RPBE relaxation of a clean slab, 2 runs (64 atoms): 24 to 245 s each on 16 vCPUs (AMD EPYC).", "RPBE single point of a clean slab, with the search for lower states, in the DFT code (64 atoms): 828 s on 16 vCPUs (Intel Xeon).", "RPBE states of a free atom in the DFT code (1 atoms): 16 s on 8 vCPUs (AMD EPYC).", "RPBE points that settle a minimum, and its search for lower states, in the DFT code, 2 runs (65 atoms): 28 to 37 s each on one H100.", "RPBE points that settle a saddle, and its search for lower states, in the DFT code, 2 runs (65 atoms): 32 to 42 s each on one H100."]}